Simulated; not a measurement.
{"material": "amorphous Y₀.₆Ti₀.₄O₁.₇ on monolayer MoS₂", "family": "amorphous insulators on monolayer channels", "design": {"channel": "MoS2", "host": "Y", "guest": "Ti", "share": 0.4, "nitrogen": 0}, "what": "one periodic stack of amorphous Y₀.₆Ti₀.₄O₁.₇ and monolayer MoS₂, with two interfaces", "formula": "Mo12Ti16Y24H8O72S24", "method": "A stack is periodic, with one perfect trigonal prismatic sheet of 12 formula units between the two faces of a film of the insulator. The film was melted and quenched alone by the learned potential PET-MAD, with every mass set to 25 u, and four hydrogens on each face, which extra anions balance (two H₂O in an oxide). Restraints kept it within 21 Å, the anions apart, and each hydrogen on an anion near its face. That potential, with D3's dispersion, laid the sheet on the film and set the stack's height. Then r²SCAN+rVV10 relaxed its atoms for up to about eight steps at Γ, and r²SCAN at one other k-point lined up the sheet and the film's middle by the potentials at their atoms. The insulator's edges are medians over 6 cells of the glass alone, which PET-MAD quenched and r²SCAN relaxed. They are from PBE0 with 1/ε∞ of exact exchange, in one snapshot of PET-MAD's zero-point and 300 K vibrations. The sheet is cut from the 2H crystal, as r²SCAN+rVV10 relaxes that. Its edges are the free sheet's in HSE06, each moved as spin–orbit coupling moves r²SCAN's. The code is our DFT code, but for the crystal, the spin–orbit shifts and the glass's ε∞, which are VASP's.", "check_against_measurements": {"summary": "This method failed its check, against 20 barriers for holes by photoemission on MoS₂ and WS₂ of one or more layers. A change of insulator was 1.31 eV off (root mean square), where 0.5 was allowed and predicting no change gives 1.28. The values were 1.0 eV off, and the worst, one each of TiO₂ and ZnO, 2.5 eV. Three changes of channel on silica were 0.95 eV off, against 0.57. Six conduction edges by internal photoemission were from 0.4 eV too low to 1.4 eV too high. These figures are from before hydrogen was tethered to the anions in the melt. The channel's gap, which the barrier for electrons subtracts, is unchecked, as are the density, the permittivity and the bonds.", "properties": {}}, "caveats": ["The barriers rest on the dipoles of the film's faces, which the potential and the assumed amount of hydrogen set, and the standard errors leave that out. The potential feels no long-range field, and nothing keeps a film unpolarised. So a stack's barriers are for the film's middle, between faces whose own can differ by 2 eV. An insulator that is grown on a sheet may meet it quite differently, and its screening of the sheet's gap isn't included.", "A stack has a gap if r²SCAN gives it over 0.3 eV at its one k-point. The others are averaged in, and the mean is unsound if they are the majority.", "By our own rule, a cell is partly crystallised if its cations' strongest Bragg peak is over half a perfect crystal's. Glassy ones have 0.15 to 0.4 of it, and some lie between.", "The hybrid's gaps of these glasses can miss those of real films by about 2 eV either way. Silica's is 9.9 eV against a measured 8.9 (Afanas'ev and Stesmans, 2000).", "The quick quench leaves defects in some films, such as molecules of water, or silicon with under four anions."], "this_stack": {"electron_barrier_ev": 2.423, "hole_barrier_ev": 0.963, "r2scan_gap_at_one_k_point_ev": 1.809}, "mean_of_all_stacks": {"electron_barrier_ev": 2.565, "hole_barrier_ev": 0.818, "percent_with_a_gap": 100.0}, "partly_crystallised": false, "strongest_bragg_peak_of_the_cations": 0.395, "closest_pair_across_without_hydrogen": {"atoms": "S–O", "angstrom": 2.89}, "hydrogens_on_no_anion": 0, "oxygens_with_two_or_more_hydrogens": 0, "quench_ps": 15.3, "structure_from_learned_potential": {"lattice_angstrom": [[11.0, 0.0, 0.0], [-5.5, 9.526, 0.0], [0.0, 0.0, 23.167]], "sites_fractional": [["Mo", 0.16, 0.6696, 0.0663], ["S", 0.8294, 0.3376, 0.9967], ["S", 0.8291, 0.34, 0.1292], ["Mo", 0.3289, 0.0049, 0.0661], ["S", 0.9976, 0.6731, 0.9979], ["S", 0.9925, 0.6701, 0.1326], ["Mo", 0.1631, 0.1707, 0.0649], ["S", 0.8304, 0.8389, 0.9973], ["S", 0.8269, 0.8351, 0.1318], ["Mo", 0.3294, 0.5054, 0.0641], ["S", 0.9968, 0.1704, 0.9984], ["S", 0.9964, 0.1723, 0.1319], ["Mo", 0.4958, 0.8368, 0.066], ["S", 0.1622, 0.506, 0.9977], ["S", 0.1622, 0.503, 0.1322], ["Mo", 0.4969, 0.3382, 0.0627], ["S", 0.1629, 0.0036, 0.9985], ["S", 0.1617, 0.0048, 0.1329], ["Mo", 0.6618, 0.6715, 0.0634], ["S", 0.3282, 0.3375, 0.9967], ["S", 0.3322, 0.3391, 0.1299], ["Mo", 0.8295, 0.0035, 0.0652], ["S", 0.4949, 0.6728, 0.9971], ["S", 0.4964, 0.67, 0.132], ["Mo", 0.6622, 0.1706, 0.0638], ["S", 0.3266, 0.8361, 0.001], ["S", 0.3287, 0.8376, 0.1332], ["Mo", 0.8289, 0.5063, 0.0633], ["S", 0.4944, 0.1682, 0.997], ["S", 0.4982, 0.1742, 0.1314], ["Mo", 0.9953, 0.8372, 0.0653], ["S", 0.6628, 0.506, 0.9956], ["S", 0.6616, 0.506, 0.1296], ["Mo", 0.9966, 0.3383, 0.0642], ["S", 0.6619, 0.0019, 0.9982], ["S", 0.6641, 0.0063, 0.1322], ["O", 0.932, 0.8652, 0.4511], ["Y", 0.6485, 0.3579, 0.5201], ["Ti", 0.4491, 0.1618, 0.6233], ["O", 0.8645, 0.4297, 0.7535], ["O", 0.5771, 0.7134, 0.4453], ["O", 0.4974, 0.3451, 0.4469], ["O", 0.061, 0.9081, 0.3333], ["Y", 0.9988, 0.6554, 0.7655], ["Y", 0.2556, 0.269, 0.54], ["O", 0.6978, 0.4729, 0.677], ["O", 0.1031, 0.7672, 0.4215], ["O", 0.6507, 0.6555, 0.6152], ["O", 0.4967, 0.8764, 0.7542], ["Ti", 0.3403, 0.5609, 0.4283], ["Y", 0.6947, 0.0312, 0.7015], ["O", 0.3796, 0.5939, 0.6911], ["Ti", 0.6415, 0.6007, 0.817], ["O", 0.1245, 0.1144, 0.7167], ["O", 0.8361, 0.1437, 0.3984], ["Y", 0.1028, 0.6111, 0.3595], ["O", 0.3864, 0.109, 0.7863], ["O", 0.8996, 0.2304, 0.6996], ["O", 0.5649, 0.9196, 0.6201], ["Ti", 0.1606, 0.8836, 0.5961], ["O", 0.1859, 0.8007, 0.5325], ["O", 0.5177, 0.5005, 0.7614], ["Y", 0.3409, 0.5757, 0.7789], ["O", 0.3712, 0.496, 0.4957], ["O", 0.7712, 0.9315, 0.5404], ["Ti", 0.1531, 0.6092, 0.5719], ["Y", 0.5032, 0.4392, 0.294], ["O", 0.0486, 0.4254, 0.6062], ["O", 0.6482, 0.3192, 0.3538], ["O", 0.597, 0.6604, 0.2694], ["Y", 0.9167, 0.271, 0.7923], ["O", 0.2724, 0.6705, 0.2924], ["Y", 0.5049, 0.7516, 0.3211], ["Ti", 0.7937, 0.4265, 0.2974], ["Y", 0.8117, 0.0817, 0.2958], ["O", 0.0479, 0.2608, 0.4903], ["O", 0.3455, 0.7294, 0.4075], ["Ti", 0.6435, 0.0411, 0.5596], ["Y", 0.3681, 0.9081, 0.4624], ["Y", 0.5986, 0.2875, 0.7598], ["O", 0.7804, 0.2484, 0.492], ["O", 0.3358, 0.674, 0.5749], ["O", 0.9362, 0.6097, 0.3012], ["O", 0.2624, 0.0682, 0.5738], ["O", 0.6312, 0.4288, 0.8463], ["Ti", 0.7984, 0.6274, 0.6326], ["O", 0.7981, 0.4582, 0.4464], ["Y", 0.6503, 0.9538, 0.8374], ["Y", 0.1158, 0.2952, 0.6746], ["O", 0.291, 0.3412, 0.254], ["Ti", 0.0356, 0.2548, 0.3946], ["O", 0.052, 0.1387, 0.592], ["O", 0.6112, 0.1872, 0.6677], ["O", 0.2891, 0.3806, 0.6146], ["O", 0.8238, 0.7107, 0.7981], ["O", 0.8339, 0.1524, 0.8776], ["Y", 0.3138, 0.8829, 0.8081], ["Y", 0.141, 0.1286, 0.2961], ["O", 0.5634, 0.7027, 0.8409], ["Ti", 0.9076, 0.9655, 0.5929], ["O", 0.5598, 0.9164, 0.4978], ["O", 0.2886, 0.0479, 0.4314], ["O", 0.4321, 0.5207, 0.3727], ["Y", 0.9304, 0.6664, 0.4904], ["O", 0.0358, 0.2461, 0.3167], ["O", 0.3697, 0.2063, 0.3283], ["O", 0.7073, 0.6001, 0.3691], ["Ti", 0.9534, 0.322, 0.5313], ["O", 0.831, 0.94, 0.6626], ["O", 0.8396, 0.5192, 0.579], ["Y", 0.8363, 0.3658, 0.6555], ["Ti", 0.7652, 0.294, 0.4101], ["O", 0.4101, 0.2424, 0.6904], ["O", 0.6775, 0.15, 0.7854], ["Ti", 0.4535, 0.1993, 0.3948], ["Ti", 0.094, 0.9364, 0.4081], ["O", 0.6782, 0.4431, 0.25], ["O", 0.9712, 0.8308, 0.5799], ["O", 0.7313, 0.8815, 0.348], ["O", 0.6918, 0.5915, 0.5009], ["O", 0.8078, 0.278, 0.2567], ["O", 0.1466, 0.3796, 0.7686], ["O", 0.4868, 0.3245, 0.5844], ["Y", 0.4822, 0.4697, 0.6639], ["Y", 0.3583, 0.7742, 0.6725], ["Y", 0.7652, 0.9307, 0.4409], ["O", 0.9227, 0.7316, 0.688], ["Ti", 0.5996, 0.5533, 0.4302], ["Ti", 0.2614, 0.0698, 0.7269], ["O", 0.3049, 0.975, 0.6638], ["O", 0.4506, 0.9077, 0.8799], ["O", 0.811, 0.1907, 0.5897], ["Y", 0.9299, 0.9102, 0.7413], ["O", 0.1115, 0.7124, 0.8526], ["O", 0.1008, 0.1305, 0.398], ["O", 0.1328, 0.8998, 0.7627], ["O", 0.9124, 0.3915, 0.3611], ["O", 0.816, 0.0036, 0.7763], ["O", 0.9255, 0.9873, 0.2592], ["O", 0.2207, 0.6901, 0.7543], ["O", 0.5517, 0.113, 0.4199], ["O", 0.1607, 0.4517, 0.4027], ["O", 0.141, 0.7101, 0.6342], ["Y", 0.8273, 0.7679, 0.2976], ["O", 0.5764, 0.9582, 0.2787], ["O", 0.043, 0.5172, 0.5064], ["Y", 0.5466, 0.7072, 0.543], ["O", 0.5287, 0.1191, 0.5544], ["H", 0.5173, 0.9858, 0.259], ["H", 0.2463, 0.6636, 0.2524], ["H", 0.2473, 0.3931, 0.2408], ["H", 0.7558, 0.2609, 0.2212], ["H", 0.6743, 0.4229, 0.8815], ["H", 0.888, 0.1554, 0.9107], ["H", 0.0732, 0.7246, 0.888], ["H", 0.417, 0.8798, 0.9188]]}, "structure_after_r2scan": {"lattice_angstrom": [[11.0, 0.0, 0.0], [-5.5, 9.526, 0.0], [0.0, 0.0, 23.167]], "sites_fractional": [["Mo", 0.1504, 0.7396, 0.0681], ["S", 0.8178, 0.4063, 0.9994], ["S", 0.8193, 0.4081, 0.1338], ["Mo", 0.3182, 0.074, 0.0683], ["S", 0.985, 0.7411, 0.0003], ["S", 0.9828, 0.7392, 0.1356], ["Mo", 0.1521, 0.2403, 0.0678], ["S", 0.8187, 0.9071, 0.9999], ["S", 0.8159, 0.9049, 0.1348], ["Mo", 0.3181, 0.5742, 0.0665], ["S", 0.9859, 0.2399, 0.0007], ["S", 0.9853, 0.2403, 0.1352], ["Mo", 0.4844, 0.9062, 0.0678], ["S", 0.1508, 0.5744, 0.9997], ["S", 0.1516, 0.5727, 0.1349], ["Mo", 0.4854, 0.4071, 0.0669], ["S", 0.1515, 0.0733, 0.0007], ["S", 0.1512, 0.0737, 0.136], ["Mo", 0.6511, 0.7396, 0.0668], ["S", 0.3178, 0.4064, 0.9994], ["S", 0.3198, 0.41, 0.1332], ["Mo", 0.818, 0.073, 0.0677], ["S", 0.4851, 0.7405, 0.9997], ["S", 0.4846, 0.7391, 0.1348], ["Mo", 0.6514, 0.2402, 0.0674], ["S", 0.3164, 0.9067, 0.0013], ["S", 0.3179, 0.9062, 0.1356], ["Mo", 0.8176, 0.5734, 0.067], ["S", 0.4842, 0.239, 0.0], ["S", 0.4855, 0.2414, 0.1353], ["Mo", 0.9843, 0.9069, 0.0681], ["S", 0.6515, 0.5732, 0.9991], ["S", 0.6515, 0.5737, 0.1345], ["Mo", 0.985, 0.4067, 0.0671], ["S", 0.6511, 0.0729, 0.0004], ["S", 0.6509, 0.0729, 0.1349], ["O", 0.9354, 0.844, 0.4501], ["Y", 0.652, 0.3371, 0.5184], ["Ti", 0.4533, 0.1398, 0.6217], ["O", 0.8665, 0.4066, 0.7523], ["O", 0.5829, 0.6963, 0.4439], ["O", 0.5016, 0.3267, 0.4454], ["O", 0.0647, 0.8862, 0.3326], ["Y", 0.0001, 0.6331, 0.7632], ["Y", 0.2586, 0.2472, 0.5389], ["O", 0.7008, 0.452, 0.6765], ["O", 0.1089, 0.7486, 0.4218], ["O", 0.651, 0.6329, 0.6144], ["O", 0.4985, 0.8527, 0.754], ["Ti", 0.3434, 0.5409, 0.4275], ["Y", 0.6983, 0.0106, 0.6998], ["O", 0.3767, 0.5666, 0.6913], ["Ti", 0.6439, 0.5781, 0.8158], ["O", 0.1274, 0.0918, 0.714], ["O", 0.8416, 0.1243, 0.3966], ["Y", 0.1067, 0.5918, 0.3598], ["O", 0.3895, 0.086, 0.7852], ["O", 0.9023, 0.2087, 0.6987], ["O", 0.5668, 0.8961, 0.6195], ["Ti", 0.1638, 0.8621, 0.5963], ["O", 0.1911, 0.78, 0.5328], ["O", 0.5189, 0.476, 0.7611], ["Y", 0.3419, 0.5515, 0.7794], ["O", 0.378, 0.4766, 0.4943], ["O", 0.7734, 0.9112, 0.5395], ["Ti", 0.1567, 0.5879, 0.5717], ["Y", 0.5102, 0.418, 0.2944], ["O", 0.0518, 0.4046, 0.6059], ["O", 0.6531, 0.303, 0.3504], ["O", 0.5983, 0.64, 0.2694], ["Y", 0.917, 0.2459, 0.7916], ["O", 0.2771, 0.6526, 0.2929], ["Y", 0.5092, 0.7325, 0.3222], ["Ti", 0.7995, 0.4072, 0.2943], ["Y", 0.8181, 0.0649, 0.296], ["O", 0.0534, 0.242, 0.4888], ["O", 0.3496, 0.7102, 0.4077], ["Ti", 0.647, 0.0179, 0.5593], ["Y", 0.3715, 0.8891, 0.4634], ["Y", 0.6016, 0.266, 0.7581], ["O", 0.7895, 0.2345, 0.4895], ["O", 0.3393, 0.6501, 0.5751], ["O", 0.9413, 0.5897, 0.3005], ["O", 0.2663, 0.0472, 0.5737], ["O", 0.6383, 0.4079, 0.8454], ["Ti", 0.7993, 0.605, 0.6314], ["O", 0.8044, 0.4422, 0.4439], ["Y", 0.6484, 0.9295, 0.8341], ["Y", 0.1198, 0.2756, 0.6743], ["O", 0.2999, 0.313, 0.2504], ["Ti", 0.0404, 0.2347, 0.3935], ["O", 0.0534, 0.118, 0.5905], ["O", 0.6164, 0.1671, 0.6668], ["O", 0.2917, 0.3565, 0.6137], ["O", 0.8251, 0.6894, 0.7959], ["O", 0.8305, 0.1252, 0.8778], ["Y", 0.3128, 0.8606, 0.8077], ["Y", 0.1455, 0.1071, 0.2957], ["O", 0.5633, 0.6773, 0.8401], ["Ti", 0.9113, 0.9442, 0.5917], ["O", 0.5618, 0.895, 0.497], ["O", 0.2924, 0.0289, 0.4317], ["O", 0.4345, 0.5016, 0.3711], ["Y", 0.9354, 0.647, 0.4906], ["O", 0.0439, 0.2284, 0.3152], ["O", 0.3738, 0.1845, 0.3277], ["O", 0.7088, 0.5814, 0.3679], ["Ti", 0.9575, 0.3017, 0.5303], ["O", 0.8338, 0.9184, 0.6613], ["O", 0.841, 0.4975, 0.5778], ["Y", 0.8401, 0.3452, 0.6546], ["Ti", 0.7698, 0.2779, 0.4079], ["O", 0.4153, 0.2212, 0.6894], ["O", 0.6791, 0.1265, 0.7842], ["Ti", 0.4551, 0.1788, 0.3947], ["Ti", 0.0977, 0.9153, 0.4074], ["O", 0.6852, 0.4288, 0.2469], ["O", 0.975, 0.8099, 0.5783], ["O", 0.7376, 0.8629, 0.3473], ["O", 0.6956, 0.5713, 0.4999], ["O", 0.8085, 0.255, 0.2521], ["O", 0.1477, 0.356, 0.7688], ["O", 0.492, 0.3035, 0.5832], ["Y", 0.4843, 0.4472, 0.6628], ["Y", 0.3613, 0.7503, 0.6725], ["Y", 0.7723, 0.9122, 0.44], ["O", 0.926, 0.7108, 0.6862], ["Ti", 0.603, 0.5356, 0.4297], ["Ti", 0.2662, 0.0493, 0.7252], ["O", 0.3104, 0.9537, 0.6631], ["O", 0.4501, 0.8824, 0.8803], ["O", 0.8135, 0.1704, 0.5881], ["Y", 0.934, 0.89, 0.7397], ["O", 0.1069, 0.6952, 0.8522], ["O", 0.1032, 0.1086, 0.3969], ["O", 0.136, 0.8784, 0.7609], ["O", 0.9159, 0.37, 0.3578], ["O", 0.8197, 0.9831, 0.7753], ["O", 0.9295, 0.9679, 0.2584], ["O", 0.2226, 0.6673, 0.7552], ["O", 0.5588, 0.0993, 0.4198], ["O", 0.164, 0.4326, 0.4014], ["O", 0.1446, 0.6891, 0.6343], ["Y", 0.8299, 0.7482, 0.2979], ["O", 0.5821, 0.941, 0.2798], ["O", 0.0473, 0.4979, 0.5058], ["Y", 0.5506, 0.6876, 0.5419], ["O", 0.5325, 0.0974, 0.5533], ["H", 0.5229, 0.9747, 0.2649], ["H", 0.2501, 0.6463, 0.253], ["H", 0.2567, 0.3686, 0.2421], ["H", 0.7398, 0.2274, 0.2217], ["H", 0.6906, 0.4038, 0.8779], ["H", 0.8879, 0.1258, 0.9092], ["H", 0.0638, 0.7141, 0.8845], ["H", 0.4236, 0.8751, 0.9201]]}, "definitions": "The barrier for holes is the channel's valence edge less the insulator's, and that for electrons is the insulator's conduction edge less the channel's. By our own rule, the glass's valence edge passes over one filled level for every 20 anions, which in oxides usually puts it 0.2 to 0.7 eV under the highest, and with nitrogen can put it further. Its conduction edge passes over up to as many empty levels that are spread over fewer than ten atoms.", "run_times": ["r²SCAN and HSE06 on the channel in our DFT code, 2 runs (3 to 12 atoms): 8 to 30 s each on 16 vCPUs (AMD EPYC, Intel Xeon).", "melt, quench and vibrations of the glass with PET-MAD, 6 runs (100 atoms): 2,021 to 2,573 s each on 4 vCPUs (AMD EPYC).", "r²SCAN relaxation of the glass in our DFT code, 6 runs (100 atoms): 117 to 569 s each on 16 vCPUs (AMD EPYC, Intel Xeon).", "levels of the glass in our DFT code, once with HSE06 and twice with dielectric-dependent PBE0, 6 runs (100 atoms): 233 to 410 s each on 16 vCPUs (AMD EPYC, Intel Xeon).", "melt and quench of the film with PET-MAD, 16 runs (120 atoms): 960 to 2,424 s each on 4 vCPUs (AMD EPYC, Intel Xeon).", "relaxation of the sheet on the film with PET-MAD and D3, 16 runs (156 atoms): 257 to 1,316 s each on 4 vCPUs (AMD EPYC, Intel Xeon).", "r²SCAN+rVV10 relaxation of the stack in our DFT code, 15 runs (156 atoms): 80 to 132 s each on 16 vCPUs (AMD EPYC, Intel Xeon).", "r²SCAN+rVV10 relaxation of the stack in our DFT code, with no result as it stopped with an error, 2 runs: 105 to 126 s each on 16 vCPUs (AMD EPYC)."]}